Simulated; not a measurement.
{"property": "capture of carriers at a defect's level", "host": "wurtzite GaN", "formula": "GaN", "space_group": "P6_3mc", "defect": "Mn on a site of Ga next to Zn on a site of Ga", "symbol": "Mn_Ga–Zn_Ga", "level": "(+1/0)", "series": ["Capture at the levels of Mn_Ga–Zn_Ga in wurtzite GaN", "Capture at the (+1/0) level of Mn_Ga in wurtzite GaN, alone and with a neighbouring defect", "Capture at the (+1/0) level of Zn_Ga in wurtzite GaN, alone and with a neighbouring defect"], "method": "Every value is calculated by DFT, and not measured, in our plane-wave PAW DFT code. Each is under its method's name: the screened hybrid HSE06; DD-r²SCAN, which is r²SCAN with a share of 1/ε∞ = 0.184 of unscreened exact exchange; the middle-range hybrid HISS; or plain r²SCAN, whose gap is too narrow. The cell has 156 sites, on r²SCAN's lattice, with one mean-value k-point and smooth cutoffs centred on 480 eV (HSE06 and HISS) and 510 eV (DD-r²SCAN and r²SCAN). Each charge's start came from a search of many sites, shapes and spins in r²SCAN and HSE06, on an earlier build. HSE06 relaxed those starts. To find two states that a downhill path joins, one charge's structure is then given the other charge and relaxed. Each method relaxed both states at those spins, and followed each along the line through the minima, with closed shells kept unpolarised. Lower electronic states were searched for at both minima's structures, and not at the other points. The points take a looser SCF tolerance than the default, which moved a test's energy by under 0.2 meV. Where the carrier leaves its orbital on the defect, the difference of the two curves is extended as a straight line. Levels have Kumagai and Oba's correction (Phys. Rev. B 89, 195205), and count from that method's own band edges. The ions beyond the cell are added, as a second vibration that a point charge displaces, to the relaxation energies, Huang–Rhys factors, light, barriers and cross-sections. Cross-sections follow Alkauskas, Yan and Van de Walle (Phys. Rev. B 90, 075202), on each method's anharmonic curves. All take HSE06's electron–phonon coupling with the bands within 26 meV of the edge, uncorrected for the cell's charge, and a point charge's Sommerfeld factor at HSE06's harmonic mean mass. That analysis is by our own code. There is no spin–orbit coupling, dispersion term, vibrational entropy or narrowing of the gap by vibrations.", "lab_check": {"result": "This kind missed most of the marks that were set before it was compared with measurements. Only its levels passed. The figures are HSE06's, mostly for Si, Ge and GaN, and no gate oxide or silicon nitride was checked.", "levels": "Passed in HSE06 and DD-r²SCAN, and missed in the other two. 55 of 57 were found, and missed by 0.13 eV on average (10% of the gap), and by up to 0.67. DD-r²SCAN's missed by 0.13, HISS's by 0.18 and r²SCAN's by 0.28. Differences within a host missed by 0.14 eV, which is 90% of their mean size, though those over 0.2 eV had the right sign in 93% of pairs. The only three in oxides (Ga₂O₃ and ZnO) were all about 0.4 eV too shallow (34 to 71% of their depth). HSE06's gaps of GaN and AlN are 8% too narrow, and the other hybrids' 5 to 16% too wide. Oxides' gaps may be further off.", "relaxation_energies": "Missed. 20 were too large by 0.17 eV on average (53% of the measured mean), as an offset and not a factor, and the other hybrids' were larger still. In GaN about 0.07 eV of that comes from how the measured ones are defined. Changes within a host were good to 28%, and those over 0.1 eV had the right sign in 96% of pairs. Ten phonon energies were 37% too low, largely as they leave out the ions beyond the cell.", "light": "Missed. All 16 energies were too low, by 0.45 eV on average (17%; DD-r²SCAN's missed by 12% and HISS's by 11%) and by up to 1.3 in ZnO, though changes over 0.2 eV within a host all had the right sign. Ten widths in GaN were within 11% on average, but their order was unreliable.", "cross_sections": "Missed badly. 30 of 44 got a value. The 16 that release under three times their relaxation energy were off by a median factor of 10, and by up to 10⁵. The other 14 were off by a median factor of about 6,000, and by up to 10¹⁰ or more, nearly all too low, as were all 7 at attractive centres.", "barriers": "Missed. The cross-sections' own had a value for only 11, which missed by 0.02 eV on average, or as much as their size. Of the 16 classical barriers on the curves, 8 were under 0.1 eV, and the rest were 0.12 to 2.3 eV. So a high barrier or a small cross-section here doesn't show that the real capture is slow."}, "known_error": "A random sample, of 69 levels of 25 defects, was repeated in HSE06 in a cell about twice as large, at one k-point. In gaps over 2 eV the levels moved by 0.3% of the gap on average, the relaxation energies by 1.5% of their mean and the barriers by 5% of theirs. In narrower gaps those were 1.3%, 7% and 27%, the last mostly in a few cases. Cross-sections typically moved under twofold, but at worst by over 10⁵ (in Ge). By the later, fuller set of those repeats, about one in nine distances between the minima, and one in seven Huang–Rhys factors, moved by 10% or more. Searching 26 crossings in all coordinates changed their barriers by about 20% of their mean, and lowered 5 by over 0.1 eV. In a small cell, VASP's HSE06 repeated 172 sums of the two relaxation energies to 0.3% of their mean in the wider gaps, and to 0.5% in the narrower. In one more it ended in another electronic state, and was 55% higher. A barrier that rests on an extended curve is rough. Searching 61 defects again, with three times the random moves, found a lower state at 7 of their 183 stable charges (4%).", "definitions": "Q is the mass-weighted distance along the straight line from the higher charge's minimum (x = 0) to the lower's (x = 1). A charge's relaxation energy is its energy at the other's structure above its own minimum. Its phonon energy is from the cell's curvature along Q about that minimum, and its Huang–Rhys factor counts the phonons in its relaxation. A barrier on the curves is the least classical energy at which the two states meet, with the carrier at its band's edge. Tunnelling or a crossing off the line can make a real activation energy far lower, and a repulsive centre's field adds to it. Marcus's is (released − λ)²/4λ, for the mean relaxation energy λ, where the two are within twofold. A capture is inverted if it releases more than the final charge's relaxation energy. Light's energies are vertical ones, between the level and that band's edge. They're given where they lie in the gap and both charges keep the carrier on the defect, and don't show that it glows. A width is at half height, for a Gaussian. It takes one vibration along the line for all those in the cell, and so is narrower than they would give wherever soft and stiff ones both take part. A cross-section is for direct capture by many phonons alone, into one final structure, and is the coefficient over √(3kT/m), with the density-of-states mass. It leaves out capture through excited or hydrogen-like states, other vibrations, Auger capture and light, so a real one can be far larger. The carrier is taken to be in its band, though many oxides trap holes by themselves. A host's atom between the sites, with an empty site beside it, has sometimes just swung aside by about 1 Å, with its bonds whole. A small v is a vacancy.", "band_gap_eV": {"HSE06": 3.21, "DD-r²SCAN": 3.69, "HISS": 4.06, "r²SCAN": 2.36}, "level_above_valence_band_eV": {"HSE06": 0.88, "DD-r²SCAN": 1.02, "HISS": 0.86, "r²SCAN": 0.81}, "distance_between_the_minima_u½Å": {"HSE06": 1.33, "DD-r²SCAN": 1.35, "HISS": 1.37, "r²SCAN": 1.26}, "longest_move_of_an_atom_Å": {"HSE06": 0.13, "DD-r²SCAN": 0.13, "HISS": 0.13, "r²SCAN": 0.12}, "part_of_each_relaxation_energy_from_ions_beyond_the_cell_eV": 0.14, "states": [{"charge": 1, "net_spin_μB": 2, "structure_in_HSE06": "One Zn lies on a 4-fold site of Ga, with 4 N at 1.99 to 2.18 Å. One Mn lies on a 4-fold site of Ga, with 4 N at 1.74 to 1.82 Å. Those two atoms are 3.24 Å apart.", "relaxation_energy_eV": {"HSE06": 0.64, "DD-r²SCAN": 0.62, "HISS": 0.64, "r²SCAN": 0.57}, "phonon_energy_meV": {"HSE06": 52, "DD-r²SCAN": 51, "HISS": 51, "r²SCAN": 50}, "Huang_Rhys_factor": {"HSE06": 11.0, "DD-r²SCAN": 11.0, "HISS": 11.0, "r²SCAN": 10.0}}, {"charge": 0, "net_spin_μB": 3, "structure_in_HSE06": "One Zn lies on a 4-fold site of Ga, with 4 N at 2.00 to 2.13 Å. One Mn lies on a 4-fold site of Ga, with 4 N at 1.80 to 1.94 Å. Those two atoms are 3.20 Å apart.", "relaxation_energy_eV": {"HSE06": 0.75, "DD-r²SCAN": 0.75, "HISS": 0.81, "r²SCAN": 0.64}, "phonon_energy_meV": {"HSE06": 52, "DD-r²SCAN": 51, "HISS": 52, "r²SCAN": 50}, "Huang_Rhys_factor": {"HSE06": 13.0, "DD-r²SCAN": 13.0, "HISS": 14.0, "r²SCAN": 12.0}}], "electron_capture": {"reaction": "Mn_Ga–Zn_Ga(+1) + e⁻ → Mn_Ga–Zn_Ga(0)", "centre": "attractive", "energy_released_eV": {"HSE06": 2.34, "DD-r²SCAN": 2.67, "HISS": 3.2, "r²SCAN": 1.55}, "barrier_rests_on_an_extended_curve_in": "HSE06, DD-r²SCAN, HISS and r²SCAN", "Marcus's_barrier_eV": {"HSE06": 0.98, "DD-r²SCAN": 1.43, "HISS": 2.11, "r²SCAN": 0.37}, "emitted_light_eV": {"HSE06": 1.59, "DD-r²SCAN": 1.92, "HISS": 2.39, "r²SCAN": 0.91}, "its_width_at_0_K_eV": {"HSE06": 0.52, "DD-r²SCAN": 0.52, "HISS": 0.55, "r²SCAN": 0.47}, "absorbed_light_that_frees_the_carrier_eV": {"HSE06": 2.98, "DD-r²SCAN": 3.29, "HISS": 3.84, "r²SCAN": 2.12}, "doubts_on_the_cross_section": "In HSE06 the capture releases over three times its relaxation energy, where one vibration gives far too little, and other routes usually take over. An attractive centre often captures much faster through its hydrogen-like states.", "direct_multiphonon_cross_section_at_300_K_cm²": {"HSE06": 1.3e-23, "DD-r²SCAN": "under 1e-24", "HISS": "under 1e-24", "r²SCAN": 6e-20}, "in_HSE06": {"coupling_eV_per_u½Å": 0.0012, "coupling_taken_at": "Mn_Ga–Zn_Ga(0)", "Sommerfeld_factor_at_300_K": 7.4, "coefficient_at_300_K_cm³_per_s": 3.4e-16, "cross_section_cm²": {"150 K": 6e-24, "450 K": 5.6e-23}, "its_activation_energy_near_300_K_eV": 0.07}}, "hole_capture": {"reaction": "Mn_Ga–Zn_Ga(0) + h⁺ → Mn_Ga–Zn_Ga(+1)", "centre": "neutral", "energy_released_eV": {"HSE06": 0.88, "DD-r²SCAN": 1.02, "HISS": 0.86, "r²SCAN": 0.81}, "barrier_on_the_curves_eV": {"HSE06": 0.03, "DD-r²SCAN": 0.09, "HISS": 0.03, "r²SCAN": 0.03}, "Marcus's_barrier_eV": {"HSE06": 0.01, "DD-r²SCAN": 0.04, "HISS": 0.01, "r²SCAN": 0.02}, "emitted_light_eV": {"HSE06": 0.24, "DD-r²SCAN": 0.4, "HISS": 0.22, "r²SCAN": 0.24}, "absorbed_light_that_frees_the_carrier_eV": {"HSE06": 1.62, "DD-r²SCAN": 1.77, "HISS": 1.67, "r²SCAN": 1.45}, "doubts_on_the_cross_section": "The coupling is that of one of several orbitals of nearly the same energy, so the carrier's own may differ.", "direct_multiphonon_cross_section_at_300_K_cm²": {"HSE06": 1.5e-14, "DD-r²SCAN": 4.8e-15, "HISS": 1.7e-14, "r²SCAN": 1.3e-14}, "its_range_among_the_hybrids_in_decades": 0.5, "in_HSE06": {"coupling_eV_per_u½Å": 0.063, "coupling_taken_at": "Mn_Ga–Zn_Ga(+1)", "Sommerfeld_factor_at_300_K": 1.0, "coefficient_at_300_K_cm³_per_s": 1.5e-07, "cross_section_cm²": {"150 K": 1.9e-14, "450 K": 1.3e-14}, "its_activation_energy_near_300_K_eV": -0.01}}, "agreement_between_methods": {"the_level_lies": {"in the gap's lower half": "HSE06, DD-r²SCAN, HISS and r²SCAN"}, "the_lower_barrier_on_the_curves_is": {"the hole's": "HSE06, DD-r²SCAN, HISS and r²SCAN"}, "the_electron's_capture_is": {"inverted": "HSE06, DD-r²SCAN, HISS and r²SCAN"}, "the_hole's_capture_is": {"inverted": "HSE06, DD-r²SCAN, HISS and r²SCAN"}, "range_of_λ_among_the_hybrids_as_percent_of_its_mean": 5}, "atoms_in_HSE06": {"orbital_that_takes_the_carrier": "By Löwdin's projections at x = 0.5 and one k-point, which can make like atoms differ, it has 40% on Mn1 (mostly d), 19% on N3 (mostly p) and 18% on N4 (mostly p), and 2% on the half of the atoms that is furthest from the defect.", "bonds_and_near_distances_that_change_most_Å_from_+1_to_0": ["N3–Mn1 1.825 → 1.942", "N4–Mn1 1.825 → 1.936", "N3–Ga2 2.036 → 1.944", "Ga1–N4 2.036 → 1.945", "N1–Mn1 1.743 → 1.804", "N3–Ga3 2.025 → 1.972"], "columns": "atom | place at x = 0, in Å from the defect's middle | move to x = 1, in Å | moments at x = 0 and 1, in μB | Bader charges likewise", "nearest_atoms": ["Zn1 | -0.83 -0.48 1.30 | 0.03 0.02 -0.02 | 0.01 0.00 | 1.13 1.13", "Mn1 | 0.83 0.48 -1.30 | 0.00 0.00 0.00 | 2.07 2.95 | 1.69 1.65", "N1 | 0.91 0.52 0.44 | 0.01 0.01 0.06 | -0.03 -0.08 | -1.39 -1.46", "N2 | -0.66 -0.38 -1.90 | -0.04 -0.03 -0.02 | -0.04 -0.06 | -1.49 -1.54", "N3 | 0.83 2.20 -1.91 | -0.04 0.12 0.00 | -0.03 0.04 | -1.49 -1.64", "N4 | 2.32 -0.38 -1.91 | 0.07 -0.10 -0.01 | -0.03 0.04 | -1.49 -1.63", "N5 | -2.42 0.52 0.63 | 0.00 0.00 -0.01 | 0.00 0.00 | -1.66 -1.67", "N6 | -0.76 -2.35 0.63 | 0.00 0.00 0.00 | 0.00 0.00 | -1.67 -1.67", "N7 | -0.76 -0.44 3.30 | 0.00 0.00 0.00 | 0.00 -0.01 | -1.66 -1.67", "Ga1 | 2.40 -2.31 -1.29 | 0.02 -0.01 -0.01 | 0.01 0.02 | 1.68 1.69", "Ga2 | -0.80 3.23 -1.29 | 0.01 0.03 -0.01 | 0.01 0.02 | 1.69 1.69", "Ga3 | 2.46 3.24 -1.29 | -0.04 0.00 -0.01 | 0.01 0.01 | 1.69 1.68"]}, "curves_in_HSE06": {"columns": "x | Q in u½Å | the cell's energy in eV above its own minimum, of Mn_Ga–Zn_Ga(+1) | of Mn_Ga–Zn_Ga(0). Brackets mark a point that the curve leaves out, as one charge's electrons are changing their state there or before it, and a dash one that wasn't obtained.", "points": ["-1.91 | -2.55 | 2.622 | –", "-1.45 | -1.93 | 1.420 | –", "-0.98 | -1.31 | 0.620 | –", "-0.51 | -0.68 | 0.157 | (1.344)", "0.00 | 0.00 | 0.000 | 0.605", "0.25 | 0.33 | 0.035 | 0.335", "0.50 | 0.67 | 0.133 | 0.146", "0.75 | 1.00 | 0.289 | 0.036", "1.00 | 1.33 | 0.493 | 0.000", "1.49 | 1.99 | 1.009 | 0.132", "2.05 | 2.74 | (1.637) | 0.585", "2.65 | 3.54 | – | 1.383", "3.31 | 4.41 | – | 2.581"]}, "host_crystal": {"primitive_cell_Å": ["3.1839 0.0000 0.0000", "-1.5920 2.7574 0.0000", "0.0000 0.0000 5.1846"], "supercell_matrix": [[3, -1, 1], [-2, -3, 2], [1, -2, -2]], "nearest_image_Å": 12.6, "means_over_directions_in_r²SCAN": {"optical_permittivity": 5.43, "static_permittivity": 9.95, "mean_longitudinal_optical_phonon_meV": 91}, "masses_of_one_band_and_valley_in_HSE06": {"electron": {"density_of_states": 0.2, "harmonic_mean": 0.2}, "hole": {"density_of_states": 1.4, "harmonic_mean": 0.51}}}, "run_times": ["HSE06 relaxation and search for lower electronic states in our DFT code, 3 runs (156 atoms): 39 to 48 s each on one H100.", "HSE06 in our DFT code: both charges' relaxations, the points of both curves, and the searches for lower electronic states (156 atoms): 228 s on one H100.", "HSE06 relaxation of the perfect supercell, and band edges in the primitive cell, in our DFT code (156 atoms): 19 s on one H200.", "HSE06 electron–phonon couplings with the band edges in our DFT code (156 atoms): 172 s on one H100.", "DD-r²SCAN in our DFT code: both charges' relaxations, the points of both curves, and the searches for lower electronic states (156 atoms): 394 s on one H100.", "DD-r²SCAN relaxation of the perfect supercell, and band edges in the primitive cell, in our DFT code (156 atoms): 17 s on one H200.", "HISS in our DFT code: both charges' relaxations, the points of both curves, and the searches for lower electronic states (156 atoms): 304 s on one H100.", "HISS relaxation of the perfect supercell, and band edges in the primitive cell, in our DFT code (156 atoms): 28 s on one H200.", "r²SCAN in our DFT code: both charges' relaxations, the points of both curves, and the searches for lower electronic states (156 atoms): 1,129 s on 32 vCPUs (Intel Xeon 6975P-C).", "r²SCAN relaxation of the perfect supercell, and band edges in the primitive cell, in our DFT code (156 atoms): 12 s on one H200."]}